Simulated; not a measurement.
{"formula": "Ti3MnN", "space_group": "Cmcm", "property": "altermagnetism and spin splitting", "method": {"name": "r²SCAN", "program": "dft", "known_error": "Its classing of a given order agreed with a second analysis for all 137 antiferromagnets in our tests, so it is as sure as the calculated order and structure."}, "notes": ["These values belong to the calculated collinear order, which may well not be the real one, and another order would have others.", "The remaining notes are on the crystal's structure and ground state.", "A non-collinear magnetic order, of which none was calculated, may be lower.", "r²SCAN can give a metal moments that are too large, or that the real one lacks, and can choose the wrong order."], "caution": "The crystal's structure or ground state is in some doubt; see the notes after the results.", "values": {"is_altermagnet": false, "largest_spin_moment_within_a_sphere_μB": 3.45}, "structure": {"cell": {"a": 2.981, "b": 10.984, "c": 8.359}, "sites": [["Ti", "4c", 0, 0.0311, 0.25], ["Ti", "8f", 0, 0.3732, 0.0315], ["Mn", "4c", 0, 0.744, 0.25], ["N", "4a", 0, 0, 0]], "relaxed_in": "r²SCAN", "starting_structure": "a calculated one from the Open Quantum Materials Database"}, "ground_state": {"method": "r²SCAN", "program": "dft", "energy_above_hull_meV_per_atom": 61, "magnetic_order": "antiferromagnetic"}, "notes_on_the_results": {"notes": ["In the calculated order, spins are opposed in all of the Mn–Mn pairs at 2.98 Å. The real crystal's pattern can be another.", "It isn't an altermagnet, since a translation takes one spin's atoms to the other's, which makes the two spins' bands the same at every k-point. None of the orders that were searched is one.", "The remaining notes are on the crystal's structure and ground state.", "In its magnetic order, a distortion strains the crystal by up to 0.7% and shifts atoms by up to 0.06 Å, which is averaged out in the structure that is given."]}}